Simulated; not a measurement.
{"formula": "Sr2InTaO6", "space_group": "Fm-3m", "property": "lattice thermal conductivity", "of": {"temperature_K": 300}, "method": {"name": "harmonic phonons by finite displacements in r²SCAN", "program": "Our DFT code for the forces and phonopy 4.13 for the interpolation, with our own scripts for the force constants and sums", "known_error": "In our tests of r²SCAN, 11 of 136 crystals with a measured structure had an imaginary mode, and in 7 crystals whose lowest mode was at 20i to 73i cm⁻¹, VASP's lay within 9 cm⁻¹ of it."}, "notes": ["The values leave out spin–orbit coupling.", "The remaining notes are on the crystal's structure and ground state.", "In a wide-gap oxide of Ti, V, Nb, Ta, Mo or W, the gap in r²SCAN is typically 0 to 15% below the measured edge of absorption, by our tests.", "With spin–orbit coupling a gap in r²SCAN is usually too narrow, so it needn't be nearer the real one than the gap without."], "caution": "Some of these results are doubtful; see the notes after them.", "values": {"conductivity_W_per_m_K": null}, "structure": {"cell": {"a": 8.174}, "sites": [["Sr", "8c", 0.25, 0.25, 0.25], ["In", "4a", 0, 0, 0], ["Ta", "4b", 0.5, 0.5, 0.5], ["O", "24e", 0.2589, 0, 0]], "relaxed_in": "r²SCAN", "starting_structure": "a calculated one from the Materials Project"}, "ground_state": {"method": "r²SCAN", "program": "our DFT code", "energy_above_hull_meV_per_atom": 38, "magnetic_order": "none"}, "notes_on_the_results": {"notes": ["No conductivity was calculated, since the Boltzmann equation needs every phonon to be real.", "There are imaginary modes at 8 of the 8 wavevectors that were calculated. The lowest calculated mode is 168i cm⁻¹ at Γ. It has 100% of its kinetic energy on O. O moves furthest. So the crystal would distort at 0 K, unless zero-point motion prevents it. Heat can make such a structure stable, which harmonic phonons can't show.", "The remaining notes are on the crystal's structure and ground state.", "The crystal lies 38 meV per atom above another structure of this formula, a measured one (COD 1544359) in space group P2_1/c."]}, "run_times": {"this_property": ["Our DFT code, r²SCAN single point, 13 runs: from 3 s (10 atoms, 4×4×4 k-mesh) to 20 s (20 atoms, 32 k-points) on 4 vCPUs (AMD EPYC), summing to 2.5 min.", "Our DFT code, r²SCAN single point, 25 runs (40 atoms, 16 k-points): 9 to 19 s each on 16 vCPUs (AMD EPYC), summing to 6.0 min.", "Our DFT code, r²SCAN DFPT permittivity and Born charges with their ground state (10 atoms, 4×4×4 k-mesh, further k-points of its own for the field's response): 8 s on 4 vCPUs (AMD EPYC).", "phonopy, phonon spectrum and thermal properties from given force constants (10 atoms): 3 s on 4 vCPUs (AMD EPYC).", "phonopy, phonon density of states from given force constants (10 atoms): 3 s on 4 vCPUs (AMD EPYC).", "Together these used 1.8 vCPU-hours."]}}